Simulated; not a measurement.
{"material": "CuAu(101) on Nb₂C(01−12) (anti-CdI₂ structure)", "family": "metal films on conducting carbides and nitrides", "design": {"metal": "CuAu(101)", "substrate": "Nb2C(01-12)"}, "interface": "CuAu(101) on Nb₂C(01−12) (anti-CdI₂ structure)", "metal_structure": "L1₀", "model": "A clean film on a clean face, at 0 K. It is strained to a common cell with at least six of its atoms to a layer, and never to a smaller one or a multiple of that, even where the two lattices match, so it usually meets the face at many different sites. The work of adhesion is the work to part them, or twice the metal's surface energy if that is less. The contact angle follows from it by the Young–Dupré equation.", "method": "r²SCAN+rVV10 with PAW at 450 eV, in the DFT code. The learned potential PET-MAD searched for the face's reconstruction and the film's placing, and DFT relaxed the lowest that it found, with the ceramic's lower half held and the film's outer layers rigid. There is no dipole correction. Each material's crystal and surface energy, and an insulator's band edges, were calculated once beforehand, and aren't among this design's timed runs.", "check_against_measurements": {"summary": "The work of adhesion was compared with published wetting, mostly read at second hand (Samsonov 1980, Xiao 1996, Nicholas 1998, Frage 2002, and others). Nearly all is of liquid drops, whose works were divided by 0.78, the median ratio of the liquids' measured tensions to the calculated surface energies. Only six pairs on these crystals were scored, too few for a verdict. Changes between Ag, Cu, Co and Ni on TiN were 0.89 J/m² off, against 1.68 for predicting none. The one change of substrate was 2.7 J/m² off, against a single doubtful angle for Co on ZrN, so the least change is supported only for a change of metal. On TiN and TiC, Ag, Cu, Co and Sn came out 0.5 to 1.2 J/m² too high. Pairs that reacted in the laboratory or were disputed were left out, though some are allowed here, such as Co on TiC. The angle was not scored, and the height is unchecked. Those six are all on the rock salt structure. Two that were found later, Cu on Mo₂C and Ag on Ti₂SnC, were missed by 0.1 and 0.2 J/m². The second was calculated to wet fully, so its value is just twice silver's surface energy. The other structures are unchecked, as are films of Sb, Bi and compounds.", "properties": {"work of adhesion": {"bar": "missed, with an error in a change of 1.30 J/m² where at most 0.45 was allowed, on 4 independent changes where 8 were needed", "least_change_taken_as_resolved": "1.5 J/m²"}}}, "warnings": ["The film is perfectly ordered, and none of its elements is let gather at a face. Its contact angle is only formal."], "caution": "Some of these results are doubtful; see the notes after them.", "work_of_adhesion_J_per_m2": 2.81, "work_to_part_J_per_m2": 3.15, "work_to_part_before_sides_relax_J_per_m2": 4.22, "work_to_part_by_PET_MAD_J_per_m2": 2.58, "given_back_as_sides_relax_J_per_m2": {"film": 0.93, "ceramic": 0.14}, "contact_angle_degrees": 0, "metal_surface_energy_J_per_m2": 1.41, "ceramic_surface_energy_mean_of_both_faces_J_per_m2": 2.98, "first_layer_above_highest_ceramic_atom_angstrom": 1.85, "first_layer_to_nearest_ceramic_atom": {"Au–Nb": {"least_angstrom": 2.64, "mean_angstrom": 2.79, "film_atoms": 7, "film_atoms_near_the_least": 7, "near_means_within_angstrom": 0.35}, "Au–C": {"least_angstrom": 2.77, "mean_angstrom": 3.41, "film_atoms": 7, "film_atoms_near_the_least": 2, "near_means_within_angstrom": 0.35}, "Cu–Nb": {"least_angstrom": 2.66, "mean_angstrom": 2.77, "film_atoms": 7, "film_atoms_near_the_least": 7, "near_means_within_angstrom": 0.35}, "Cu–C": {"least_angstrom": 2.05, "mean_angstrom": 3.09, "film_atoms": 7, "film_atoms_near_the_least": 2, "near_means_within_angstrom": 0.35}}, "in_the_top_angstrom_of_a_cell_of_the_bare_face": "2 Nb and 1 C", "area_angstrom2": 92.0, "film_principal_strains": [0.0237, -0.0057], "angle_as_laid_between_film_shortest_in_plane_bond_and_face_shortest_repeat_degrees": 35.2, "k_mesh": [3, 3, 1], "crystals": ["Nb₂C is indexed in P-3m1, with a = 3.127 Å, c = 4.972 Å, as DFT relaxed it. It started from the Materials Project's entry mp-2318, which PET-MAD relaxed first.", "CuAu is indexed in P4/mmm, with a = 2.845 Å, c = 3.533 Å, as DFT relaxed it. It started from the Crystallography Open Database's entry 9004223, which PET-MAD relaxed first."], "structure_relaxed_by_PET_MAD": {"cell_angstrom": [[6.254, 7.352, 0.0], [-6.254, 7.352, 0.0], [0.0, 0.0, 27.626]], "elements": ["Nb", "Nb", "Nb", "Nb", "C", "C", "C", "C", "Nb", "Nb", "Nb", "Nb", "Nb", "Nb", "Nb", "Nb", "C", "C", "C", "C", "Nb", "Nb", "Nb", "Nb", "Nb", "Nb", "Nb", "Nb", "C", "C", "C", "C", "Nb", "Nb", "Nb", "Nb", "Nb", "Nb", "Nb", "Nb", "C", "C", "C", "C", "Nb", "Nb", "Nb", "Nb", "Nb", "Nb", "Nb", "Nb", "C", "C", "C", "C", "Nb", "Nb", "Nb", "Nb", "Cu", "Cu", "Cu", "Cu", "Cu", "Cu", "Cu", "Au", "Au", "Au", "Au", "Au", "Au", "Au", "Cu", "Cu", "Cu", "Cu", "Cu", "Cu", "Cu", "Au", "Au", "Au", "Au", "Au", "Au", "Au", "Cu", "Cu", "Cu", "Cu", "Cu", "Cu", "Cu", "Au", "Au", "Au", "Au", "Au", "Au", "Au", "Cu", "Cu", "Cu", "Cu", "Cu", "Cu", "Cu", "Au", "Au", "Au", "Au", "Au", "Au", "Au"], "positions_angstrom": [[-1.562, 12.781, 5.5], [1.565, 5.429, 5.5], [1.565, 12.781, 5.5], [-1.562, 5.429, 5.5], [3.129, 3.944, 5.636], [0.002, 3.944, 5.636], [0.002, 11.296, 5.636], [-3.125, 3.944, 5.636], [-1.561, 9.859, 6.082], [1.566, 2.507, 6.082], [1.566, 9.859, 6.082], [-1.561, 2.507, 6.082], [-3.126, 7.494, 7.195], [0.0, 0.142, 7.195], [0.0, 7.494, 7.195], [3.127, 7.494, 7.195], [4.691, 5.982, 7.532], [1.564, 5.982, 7.532], [-4.69, 5.982, 7.532], [-1.563, 5.982, 7.532], [3.127, 4.488, 7.851], [0.0, 4.488, 7.851], [0.0, 11.84, 7.851], [-3.127, 4.488, 7.851], [-1.563, 9.488, 9.018], [1.564, 2.136, 9.018], [1.564, 9.488, 9.018], [-1.563, 2.136, 9.018], [-3.127, 7.98, 9.327], [0.0, 0.628, 9.327], [-0.0, 7.98, 9.327], [3.127, 7.98, 9.327], [4.69, 6.475, 9.65], [1.568, 6.476, 9.66], [-4.693, 6.473, 9.668], [-1.562, 6.475, 9.658], [3.13, 4.122, 10.844], [-0.004, 4.135, 10.842], [0.015, 11.473, 10.83], [-3.144, 4.134, 10.851], [-1.557, 9.981, 11.178], [1.555, 2.63, 11.151], [1.566, 9.976, 11.18], [-1.568, 2.641, 11.165], [-3.133, 8.47, 11.424], [-0.007, 1.12, 11.445], [0.004, 8.463, 11.453], [3.133, 8.474, 11.442], [4.716, 6.071, 12.707], [1.56, 6.1, 12.77], [-4.703, 6.117, 12.885], [-1.575, 6.12, 12.766], [3.126, 4.615, 13.058], [-0.012, 4.643, 13.05], [0.02, 11.976, 12.979], [-3.143, 4.636, 13.025], [-1.541, 10.526, 13.272], [1.567, 3.151, 13.234], [1.528, 10.49, 13.306], [-1.569, 3.2, 13.26], [4.132, 13.472, 15.417], [1.94, 9.446, 15.838], [0.201, 19.82, 15.052], [1.448, 14.549, 15.634], [-0.286, 10.416, 15.681], [-0.287, 15.467, 14.114], [2.942, 19.789, 15.064], [3.235, 15.629, 14.216], [1.984, 12.009, 15.666], [6.234, 15.413, 14.368], [0.999, 17.126, 15.732], [-0.794, 13.136, 15.466], [-1.78, 17.3, 15.831], [-3.072, 15.271, 14.222], [4.458, 15.639, 16.54], [3.174, 11.155, 17.785], [1.618, 21.565, 16.261], [2.286, 16.437, 17.776], [0.414, 12.229, 17.727], [-0.37, 17.755, 17.893], [-2.223, 13.231, 17.597], [2.76, 13.813, 17.742], [0.444, 8.797, 17.745], [5.527, 13.01, 17.533], [-0.111, 14.936, 17.685], [4.42, 17.979, 17.693], [-2.928, 15.674, 17.767], [1.84, 19.19, 17.509], [3.836, 12.884, 19.91], [2.049, 8.683, 19.91], [0.262, 19.186, 19.91], [1.155, 13.934, 19.91], [5.622, 17.085, 19.91], [-1.525, 14.985, 19.91], [2.942, 18.136, 19.91], [3.389, 15.51, 19.91], [1.602, 11.309, 19.91], [6.069, 14.46, 19.91], [0.708, 16.56, 19.91], [-1.078, 12.359, 19.91], [-1.972, 17.61, 19.91], [2.495, 20.761, 19.91], [4.538, 14.537, 22.126], [2.752, 10.336, 22.126], [0.965, 20.839, 22.126], [1.858, 15.587, 22.126], [0.071, 11.386, 22.126], [-0.822, 16.638, 22.126], [3.645, 19.788, 22.126], [2.305, 12.962, 22.126], [6.772, 16.112, 22.126], [4.985, 11.911, 22.126], [-0.375, 14.012, 22.126], [4.092, 17.163, 22.126], [-3.056, 15.062, 22.126], [1.412, 18.213, 22.126]]}, "structure_relaxed_by_DFT": {"cell_angstrom": [[6.254, 7.352, 0.0], [-6.254, 7.352, 0.0], [0.0, 0.0, 27.626]], "elements": ["Nb", "Nb", "Nb", "Nb", "C", "C", "C", "C", "Nb", "Nb", "Nb", "Nb", "Nb", "Nb", "Nb", "Nb", "C", "C", "C", "C", "Nb", "Nb", "Nb", "Nb", "Nb", "Nb", "Nb", "Nb", "C", "C", "C", "C", "Nb", "Nb", "Nb", "Nb", "Nb", "Nb", "Nb", "Nb", "C", "C", "C", "C", "Nb", "Nb", "Nb", "Nb", "Nb", "Nb", "Nb", "Nb", "C", "C", "C", "C", "Nb", "Nb", "Nb", "Nb", "Cu", "Cu", "Cu", "Cu", "Cu", "Cu", "Cu", "Au", "Au", "Au", "Au", "Au", "Au", "Au", "Cu", "Cu", "Cu", "Cu", "Cu", "Cu", "Cu", "Au", "Au", "Au", "Au", "Au", "Au", "Au", "Cu", "Cu", "Cu", "Cu", "Cu", "Cu", "Cu", "Au", "Au", "Au", "Au", "Au", "Au", "Au", "Cu", "Cu", "Cu", "Cu", "Cu", "Cu", "Cu", "Au", "Au", "Au", "Au", "Au", "Au", "Au"], "positions_angstrom": [[-1.562, 12.781, 5.5], [1.565, 5.429, 5.5], [1.565, 12.781, 5.5], [-1.562, 5.429, 5.5], [3.129, 3.944, 5.636], [0.002, 3.944, 5.636], [0.002, 11.296, 5.636], [-3.125, 3.944, 5.636], [-1.561, 9.859, 6.082], [1.566, 2.507, 6.082], [1.566, 9.859, 6.082], [-1.561, 2.507, 6.082], [-3.126, 7.494, 7.195], [0.0, 0.142, 7.195], [0.0, 7.494, 7.195], [3.127, 7.494, 7.195], [4.691, 5.982, 7.532], [1.564, 5.982, 7.532], [-4.69, 5.982, 7.532], [-1.563, 5.982, 7.532], [3.127, 4.488, 7.851], [0.0, 4.488, 7.851], [0.0, 11.84, 7.851], [-3.127, 4.488, 7.851], [-1.563, 9.488, 9.018], [1.564, 2.136, 9.018], [1.564, 9.488, 9.018], [-1.563, 2.136, 9.018], [-3.127, 7.98, 9.327], [0.0, 0.628, 9.327], [0.0, 7.98, 9.327], [3.127, 7.98, 9.327], [4.69, 6.475, 9.635], [1.568, 6.475, 9.65], [-4.695, 6.473, 9.645], [-1.563, 6.476, 9.639], [3.132, 4.138, 10.828], [-0.003, 4.153, 10.822], [0.018, 11.497, 10.803], [-3.145, 4.164, 10.825], [-1.555, 9.994, 11.148], [1.555, 2.648, 11.121], [1.572, 9.993, 11.143], [-1.572, 2.667, 11.129], [-3.139, 8.483, 11.421], [-0.006, 1.137, 11.435], [0.004, 8.481, 11.449], [3.136, 8.496, 11.444], [4.708, 6.096, 12.648], [1.556, 6.129, 12.746], [-4.708, 6.158, 12.85], [-1.567, 6.169, 12.722], [3.129, 4.632, 13.022], [-0.016, 4.676, 13.008], [0.022, 12.005, 12.934], [-3.136, 4.678, 12.971], [-1.53, 10.541, 13.238], [1.568, 3.168, 13.202], [1.53, 10.514, 13.261], [-1.572, 3.231, 13.218], [4.136, 13.49, 15.328], [1.954, 9.454, 15.763], [0.179, 19.71, 15.032], [1.416, 14.507, 15.519], [-0.222, 10.457, 15.626], [-0.343, 15.458, 14.055], [2.968, 19.789, 15.012], [3.197, 15.672, 14.196], [2.05, 12.011, 15.595], [6.232, 15.449, 14.336], [0.911, 17.074, 15.66], [-0.748, 13.04, 15.384], [-1.82, 17.392, 15.791], [-3.025, 15.292, 14.199], [4.454, 15.64, 16.476], [3.211, 11.236, 17.719], [1.59, 21.551, 16.13], [2.309, 16.479, 17.66], [0.439, 12.279, 17.639], [-0.362, 17.82, 17.803], [-2.206, 13.232, 17.486], [2.745, 13.854, 17.633], [0.442, 8.754, 17.636], [5.542, 13.072, 17.428], [-0.125, 14.986, 17.553], [4.443, 18.0, 17.571], [-2.934, 15.66, 17.651], [1.852, 19.188, 17.36], [3.825, 12.868, 19.771], [2.038, 8.667, 19.771], [0.251, 19.17, 19.771], [1.145, 13.918, 19.771], [5.612, 17.069, 19.771], [-1.536, 14.968, 19.771], [2.932, 18.119, 19.771], [3.378, 15.494, 19.771], [1.591, 11.292, 19.771], [6.058, 14.443, 19.771], [0.698, 16.544, 19.771], [-1.089, 12.343, 19.771], [-1.982, 17.594, 19.771], [2.485, 20.745, 19.771], [4.528, 14.521, 21.987], [2.741, 10.32, 21.987], [0.954, 20.822, 21.987], [1.848, 15.571, 21.987], [0.061, 11.37, 21.987], [-0.832, 16.621, 21.987], [3.634, 19.772, 21.987], [2.294, 12.945, 21.987], [6.761, 16.096, 21.987], [4.975, 11.895, 21.987], [-0.386, 13.996, 21.987], [4.081, 17.146, 21.987], [-3.066, 15.046, 21.987], [1.401, 18.197, 21.987]]}, "work_of_adhesion_is_capped": "The calculated work to part is larger than the metal's own work of cohesion, so the work of adhesion is the latter. The work to part is the interface's, and a margin of under about 0.1 J/m² doesn't settle which would break first.", "notes_on_the_results": {"warnings": ["The first layer's atoms have moved sideways against one another by 0.6 Å in rms, so that layer has turned or rearranged under the rest of the film, and the results are for that structure. In PET-MAD this placing takes 2.58 J/m² to part, against a median of 2.57 for all 16.", "The first layer has been pulled out of shape. For 1 of its 7 Cu, the nearest atom of the film's other layers is 3.54 Å away, against 2.68 Å as it was laid. Parting the film just behind that layer wasn't calculated.", "In every placing that PET-MAD tried, some atom left its layer, so this interface is not abrupt."]}, "run_times": ["search of a film's placings with PET-MAD (116 atoms): 147 s on 16 vCPUs (AMD EPYC).", "r²SCAN+rVV10 relaxation of a slab, 6 runs (56 to 116 atoms): 75 to 1,466 s each on 16 vCPUs (AMD EPYC)."]}